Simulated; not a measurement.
{"series": "dissociative adsorption, as the site changes (reaction: AsH₂C(CH₃)₃(g) → AsHC(CH₃)₃* + H*; crystal: Ge; face: (001)-2×1; cover of the other sites: none)", "what_changes": "the site", "about": "These values are gathered from the members' own records, and the series may have further members that aren't given here. A pair of members is compared in the methods that have both. The methods disagree on it if two put it in opposite orders, each by more than any stated margin, and it's otherwise too close to tell if one is within that margin. Signs are counted likewise. A percentage is null where the mean size is within the margin. Agreement between methods doesn't show that they're right.", "quantities": [{"quantity": "the barrier from the lowest earlier minimum on the surface to the saddle, in eV", "methods_and_checks": ["Plane-wave PAW DFT on slabs in the DFT code, with no zero-point terms. A learned potential proposed the structures, r²SCAN+rVV10 converged them, and any other method is a single point on those. This sort of step missed our check against measurements. Against 3 measured activation energies of hydrides' and HCl's sticking on Si(001) and Ge(001), with zero-point terms added and the lowest of our mechanisms for each, r²SCAN+rVV10 was off by 0.33 eV on average (98% of their mean size), and too low in each. On the same structures the error was 0.26 eV (77%) in HSE06-D3(BJ), 0.21 eV (62%) in rev-vdW-DF2, 0.19 eV (57%) in RPBE. An apparent activation energy of sticking is only a rough measure of the saddle's energy from the gas. RPBE has no dispersion term, so can put a state that dispersion binds, as it does a large adsorbed molecule, far too high. The methods' agreement is therefore also counted without it."], "members": [{"member": "at neighbouring atoms of two dimers in one row (bare Ge and bare Ge)", "r²SCAN+rVV10": 0.49, "HSE06-D3(BJ)": 0.62, "rev-vdW-DF2": 0.5, "RPBE": 0.45}, {"member": "at the two atoms of one dimer (bare Ge and bare Ge)", "r²SCAN+rVV10": 0.69, "HSE06-D3(BJ)": 0.81, "rev-vdW-DF2": 0.7, "RPBE": 0.67}], "agreement": {"margin": 0.03, "all methods but RPBE": {"on_each_member's_sign": {"agree": 2, "disagree": 0}, "on_each_pair's_order": {"agree": 1, "disagree": 0}}, "all methods": {"on_each_member's_sign": {"agree": 2, "disagree": 0}, "on_each_pair's_order": {"agree": 1, "disagree": 0}}, "HSE06-D3(BJ) against r²SCAN+rVV10": {"on_each_member's_sign": {"agree": 2, "disagree": 0}, "on_each_pair's_order": {"agree": 1, "disagree": 0}, "mean_difference": 0.125, "mean_absolute_difference_as_percent_of_the_mean_size": 21.2, "mean_absolute_difference_in_changes_between_members_as_percent_of_their_mean_size": 5.0}, "rev-vdW-DF2 against r²SCAN+rVV10": {"on_each_member's_sign": {"agree": 2, "disagree": 0}, "on_each_pair's_order": {"agree": 1, "disagree": 0}, "mean_difference": 0.01, "mean_absolute_difference_as_percent_of_the_mean_size": 1.7, "mean_absolute_difference_in_changes_between_members_as_percent_of_their_mean_size": 0.0}, "RPBE against r²SCAN+rVV10": {"on_each_member's_sign": {"agree": 2, "disagree": 0}, "on_each_pair's_order": {"agree": 1, "disagree": 0}, "mean_difference": -0.03, "mean_absolute_difference_as_percent_of_the_mean_size": 5.1, "mean_absolute_difference_in_changes_between_members_as_percent_of_their_mean_size": 10.0}}}, {"quantity": "the largest rise on the whole way from the reactants to the products, any desorption included, in eV", "methods_and_checks": ["Plane-wave PAW DFT on slabs in the DFT code, with no zero-point terms. A learned potential proposed the structures, r²SCAN+rVV10 converged them, and any other method is a single point on those. This sort of step missed our check against measurements. Against 3 measured activation energies of hydrides' and HCl's sticking on Si(001) and Ge(001), with zero-point terms added and the lowest of our mechanisms for each, r²SCAN+rVV10 was off by 0.33 eV on average (98% of their mean size), and too low in each. On the same structures the error was 0.26 eV (77%) in HSE06-D3(BJ), 0.21 eV (62%) in rev-vdW-DF2, 0.19 eV (57%) in RPBE. An apparent activation energy of sticking is only a rough measure of the saddle's energy from the gas. RPBE has no dispersion term, so can put a state that dispersion binds, as it does a large adsorbed molecule, far too high. The methods' agreement is therefore also counted without it."], "members": [{"member": "at neighbouring atoms of two dimers in one row (bare Ge and bare Ge)", "r²SCAN+rVV10": 0.49, "HSE06-D3(BJ)": 0.62, "rev-vdW-DF2": 0.5, "RPBE": 0.45}, {"member": "at the two atoms of one dimer (bare Ge and bare Ge)", "r²SCAN+rVV10": 0.69, "HSE06-D3(BJ)": 0.81, "rev-vdW-DF2": 0.7, "RPBE": 0.67}], "agreement": {"margin": 0.03, "all methods but RPBE": {"on_each_member's_sign": {"agree": 2, "disagree": 0}, "on_each_pair's_order": {"agree": 1, "disagree": 0}}, "all methods": {"on_each_member's_sign": {"agree": 2, "disagree": 0}, "on_each_pair's_order": {"agree": 1, "disagree": 0}}, "HSE06-D3(BJ) against r²SCAN+rVV10": {"on_each_member's_sign": {"agree": 2, "disagree": 0}, "on_each_pair's_order": {"agree": 1, "disagree": 0}, "mean_difference": 0.125, "mean_absolute_difference_as_percent_of_the_mean_size": 21.2, "mean_absolute_difference_in_changes_between_members_as_percent_of_their_mean_size": 5.0}, "rev-vdW-DF2 against r²SCAN+rVV10": {"on_each_member's_sign": {"agree": 2, "disagree": 0}, "on_each_pair's_order": {"agree": 1, "disagree": 0}, "mean_difference": 0.01, "mean_absolute_difference_as_percent_of_the_mean_size": 1.7, "mean_absolute_difference_in_changes_between_members_as_percent_of_their_mean_size": 0.0}, "RPBE against r²SCAN+rVV10": {"on_each_member's_sign": {"agree": 2, "disagree": 0}, "on_each_pair's_order": {"agree": 1, "disagree": 0}, "mean_difference": -0.03, "mean_absolute_difference_as_percent_of_the_mean_size": 5.1, "mean_absolute_difference_in_changes_between_members_as_percent_of_their_mean_size": 10.0}}}, {"quantity": "the saddle's energy from the gas, in eV", "methods_and_checks": ["Plane-wave PAW DFT on slabs in the DFT code, with no zero-point terms. A learned potential proposed the structures, r²SCAN+rVV10 converged them, and any other method is a single point on those. This sort of step missed our check against measurements. Against 3 measured activation energies of hydrides' and HCl's sticking on Si(001) and Ge(001), with zero-point terms added and the lowest of our mechanisms for each, r²SCAN+rVV10 was off by 0.33 eV on average (98% of their mean size), and too low in each. On the same structures the error was 0.26 eV (77%) in HSE06-D3(BJ), 0.21 eV (62%) in rev-vdW-DF2, 0.19 eV (57%) in RPBE. An apparent activation energy of sticking is only a rough measure of the saddle's energy from the gas. RPBE has no dispersion term, so can put a state that dispersion binds, as it does a large adsorbed molecule, far too high. The methods' agreement is therefore also counted without it."], "members": [{"member": "at neighbouring atoms of two dimers in one row (bare Ge and bare Ge)", "r²SCAN+rVV10": -0.8, "HSE06-D3(BJ)": -0.88, "rev-vdW-DF2": -0.53, "RPBE": 0.18}, {"member": "at the two atoms of one dimer (bare Ge and bare Ge)", "r²SCAN+rVV10": -0.6, "HSE06-D3(BJ)": -0.68, "rev-vdW-DF2": -0.32, "RPBE": 0.41}], "agreement": {"margin": 0.03, "all methods but RPBE": {"on_each_member's_sign": {"agree": 2, "disagree": 0}, "on_each_pair's_order": {"agree": 1, "disagree": 0}}, "all methods": {"on_each_member's_sign": {"agree": 0, "disagree": 2}, "on_each_pair's_order": {"agree": 1, "disagree": 0}}, "HSE06-D3(BJ) against r²SCAN+rVV10": {"on_each_member's_sign": {"agree": 2, "disagree": 0}, "on_each_pair's_order": {"agree": 1, "disagree": 0}, "mean_difference": -0.08, "mean_absolute_difference_as_percent_of_the_mean_size": 11.4, "mean_absolute_difference_in_changes_between_members_as_percent_of_their_mean_size": 0.0}, "rev-vdW-DF2 against r²SCAN+rVV10": {"on_each_member's_sign": {"agree": 2, "disagree": 0}, "on_each_pair's_order": {"agree": 1, "disagree": 0}, "mean_difference": 0.275, "mean_absolute_difference_as_percent_of_the_mean_size": 39.3, "mean_absolute_difference_in_changes_between_members_as_percent_of_their_mean_size": 5.0}, "RPBE against r²SCAN+rVV10": {"on_each_member's_sign": {"agree": 0, "disagree": 2}, "on_each_pair's_order": {"agree": 1, "disagree": 0}, "mean_difference": 0.995, "mean_absolute_difference_as_percent_of_the_mean_size": 142.1, "mean_absolute_difference_in_changes_between_members_as_percent_of_their_mean_size": 15.0}}}, {"quantity": "the adsorption energy, in eV", "methods_and_checks": ["Plane-wave PAW DFT on slabs in the DFT code, with no zero-point terms. A learned potential proposed the structures, r²SCAN+rVV10 converged them, and any other method is a single point on those. This sort of step missed our check against measurements. Against 3 measured activation energies of hydrides' and HCl's sticking on Si(001) and Ge(001), with zero-point terms added and the lowest of our mechanisms for each, r²SCAN+rVV10 was off by 0.33 eV on average (98% of their mean size), and too low in each. On the same structures the error was 0.26 eV (77%) in HSE06-D3(BJ), 0.21 eV (62%) in rev-vdW-DF2, 0.19 eV (57%) in RPBE. An apparent activation energy of sticking is only a rough measure of the saddle's energy from the gas. RPBE has no dispersion term, so can put a state that dispersion binds, as it does a large adsorbed molecule, far too high. The methods' agreement is therefore also counted without it."], "members": [{"member": "at neighbouring atoms of two dimers in one row (bare Ge and bare Ge)", "r²SCAN+rVV10": -1.29, "HSE06-D3(BJ)": -1.5, "rev-vdW-DF2": -1.03, "RPBE": -0.27}, {"member": "at the two atoms of one dimer (bare Ge and bare Ge)", "r²SCAN+rVV10": -1.29, "HSE06-D3(BJ)": -1.5, "rev-vdW-DF2": -1.03, "RPBE": -0.27}], "agreement": {"margin": 0.03, "all methods but RPBE": {"on_each_member's_sign": {"agree": 2, "disagree": 0}, "on_each_pair's_order": {"agree": 0, "disagree": 0, "too_close_to_tell": 1}}, "all methods": {"on_each_member's_sign": {"agree": 2, "disagree": 0}, "on_each_pair's_order": {"agree": 0, "disagree": 0, "too_close_to_tell": 1}}, "HSE06-D3(BJ) against r²SCAN+rVV10": {"on_each_member's_sign": {"agree": 2, "disagree": 0}, "on_each_pair's_order": {"agree": 0, "disagree": 0, "too_close_to_tell": 1}, "mean_difference": -0.21, "mean_absolute_difference_as_percent_of_the_mean_size": 16.3, "mean_absolute_difference_in_changes_between_members_as_percent_of_their_mean_size": null}, "rev-vdW-DF2 against r²SCAN+rVV10": {"on_each_member's_sign": {"agree": 2, "disagree": 0}, "on_each_pair's_order": {"agree": 0, "disagree": 0, "too_close_to_tell": 1}, "mean_difference": 0.26, "mean_absolute_difference_as_percent_of_the_mean_size": 20.2, "mean_absolute_difference_in_changes_between_members_as_percent_of_their_mean_size": null}, "RPBE against r²SCAN+rVV10": {"on_each_member's_sign": {"agree": 2, "disagree": 0}, "on_each_pair's_order": {"agree": 0, "disagree": 0, "too_close_to_tell": 1}, "mean_difference": 1.02, "mean_absolute_difference_as_percent_of_the_mean_size": 79.1, "mean_absolute_difference_in_changes_between_members_as_percent_of_their_mean_size": null}}}, {"quantity": "the reaction energy, in eV", "methods_and_checks": ["Plane-wave PAW DFT on slabs in the DFT code, with no zero-point terms. A learned potential proposed the structures, r²SCAN+rVV10 converged them, and any other method is a single point on those. This sort of step missed our check against measurements. Against 3 measured activation energies of hydrides' and HCl's sticking on Si(001) and Ge(001), with zero-point terms added and the lowest of our mechanisms for each, r²SCAN+rVV10 was off by 0.33 eV on average (98% of their mean size), and too low in each. On the same structures the error was 0.26 eV (77%) in HSE06-D3(BJ), 0.21 eV (62%) in rev-vdW-DF2, 0.19 eV (57%) in RPBE. An apparent activation energy of sticking is only a rough measure of the saddle's energy from the gas. RPBE has no dispersion term, so can put a state that dispersion binds, as it does a large adsorbed molecule, far too high. The methods' agreement is therefore also counted without it."], "members": [{"member": "at neighbouring atoms of two dimers in one row (bare Ge and bare Ge)", "r²SCAN+rVV10": -1.86, "HSE06-D3(BJ)": -1.96, "rev-vdW-DF2": -1.48, "RPBE": -0.57}, {"member": "at the two atoms of one dimer (bare Ge and bare Ge)", "r²SCAN+rVV10": -2.03, "HSE06-D3(BJ)": -2.14, "rev-vdW-DF2": -1.61, "RPBE": -0.71}], "agreement": {"margin": 0.03, "all methods but RPBE": {"on_each_member's_sign": {"agree": 2, "disagree": 0}, "on_each_pair's_order": {"agree": 1, "disagree": 0}}, "all methods": {"on_each_member's_sign": {"agree": 2, "disagree": 0}, "on_each_pair's_order": {"agree": 1, "disagree": 0}}, "HSE06-D3(BJ) against r²SCAN+rVV10": {"on_each_member's_sign": {"agree": 2, "disagree": 0}, "on_each_pair's_order": {"agree": 1, "disagree": 0}, "mean_difference": -0.105, "mean_absolute_difference_as_percent_of_the_mean_size": 5.4, "mean_absolute_difference_in_changes_between_members_as_percent_of_their_mean_size": 5.9}, "rev-vdW-DF2 against r²SCAN+rVV10": {"on_each_member's_sign": {"agree": 2, "disagree": 0}, "on_each_pair's_order": {"agree": 1, "disagree": 0}, "mean_difference": 0.4, "mean_absolute_difference_as_percent_of_the_mean_size": 20.6, "mean_absolute_difference_in_changes_between_members_as_percent_of_their_mean_size": 23.5}, "RPBE against r²SCAN+rVV10": {"on_each_member's_sign": {"agree": 2, "disagree": 0}, "on_each_pair's_order": {"agree": 1, "disagree": 0}, "mean_difference": 1.3, "mean_absolute_difference_as_percent_of_the_mean_size": 67.1, "mean_absolute_difference_in_changes_between_members_as_percent_of_their_mean_size": 17.6}}}]}